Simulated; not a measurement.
{"title": "Dissociative adsorption, on bare Si(100), with buckled dimers (p(2×2)): MoCl₅ dissociates at its bond to Cl", "sort": "dissociative adsorption", "process": "Steps of this sort occur in chemical vapour and atomic layer deposition. These molecules and this surface are one of many combinations that were calculated for comparison, and need not be a working process.", "equation": "MoCl₅ → MoCl₄* + Cl*", "notation": "A star marks what is bound to the surface.", "surface": "bare Si(100), with buckled dimers (p(2×2))", "molecules": ["MoCl₅, molybdenum pentachloride"], "series": [{"series": "on several surfaces: MoCl₅ dissociates at its bond to Cl", "what_changes": "the surface", "here": "bare Si(100), with buckled dimers (p(2×2))"}, {"series": "on bare Si(100), with buckled dimers (p(2×2)): MCl₅ dissociates at its bond to Cl", "what_changes": "the central atom M", "here": "Mo"}, {"series": "on bare Si(100), with buckled dimers (p(2×2)): a precursor of Mo dissociates at its bond to Cl", "what_changes": "the rest of the precursor", "here": "MoCl₅"}], "method": {"slab": "The slab was cut from the bulk crystal, with 7 atomic layers and an H-capped back. The lowest 2 layers and their H are held. The cell has r²SCAN+rVV10's own lattice constants. The p(2×2) buckling stands in for the real face's closely related c(4×2). For this record DFT relaxed all but the 32 held atoms of the slab's 72 (Si₅₆H₁₆), in a periodic cell of 10.87 by 10.87 Å at 90° (1.18 nm²) that is 27.5 Å high.", "dft": "Plane-wave PAW DFT in our DFT code, with a cutoff of 510 eV (around which the plane waves fade out), a 2×2 mesh of k-points shifted from Γ by 0.5 and 0.5 of a step, Gaussian smearing of 0.01 eV and a dipole correction. Each gas is one molecule in a box, at the same cutoff. Structures were converged on r²SCAN+rVV10's own forces, to 0.03 eV/Å unless a doubt says otherwise, by our optimiser, in which a learned potential only chooses the next point. Each energy is then a single point with a search for lower electronic states, magnetic ones included. The values in HSE06-D3(BJ), rev-vdW-DF2 and RPBE are such single points on r²SCAN+rVV10's structures, and not those methods' own minima or saddles. RPBE has no dispersion term, so can put a state that dispersion binds, as it does a large adsorbed molecule, far too high.", "search": "Paths were searched with the potential PET-MAD (PET-MAD-S 1.6, learned from r²SCAN without spin), with D3(BJ) added. From 8 choices of reacting atoms it relaxed 240 poses with the bonds half made, tried to climb from 39 of them to saddles, and drove the bonds from 30 other starts, and found 6 paths, repeats included. The choices were of these sorts: with the molecule's Mo brought to a Si atom bonded to three Si, and its Cl to a Si atom bonded to three Si, across the bond between those; with the molecule's Mo brought to a Si atom bonded to three Si, and its Cl to a Si atom bonded to three Si. A second learned potential made 132 further searches for saddles and relaxed 200 poses of the adsorbed gas. One of the lowest paths was then tried in DFT. A path, or another reaction altogether, may exist.", "zero_point_terms": "They are harmonic, from the vibrations of 12 atoms at and around the reacting bonds, with all the others held. Each is for r²SCAN+rVV10's own states, and needn't suit a method whose value is between others. ", "warnings": "The optimiser's points go through the program's interface for dynamics, which can warn of a trajectory's energy whenever the search jumps to an unrelated structure. A real change of electronic state at a given structure shows against its single point, and is then listed as a doubt."}, "known_errors": ["This sort of step missed our check against measurements. Against 2 measured activation energies of water's and methanol's sticking on Si(001), with zero-point terms added, r²SCAN+rVV10 was off by 0.45 eV on average (123% of their mean size), and too low in each. On the same structures the error was 0.27 eV (74%) in HSE06-D3(BJ), 0.33 eV (92%) in rev-vdW-DF2, 0.15 eV (40%) in RPBE. An apparent activation energy of sticking is only a rough measure of the saddle's energy from the gas. No precursor was checked.", "In 97 random steps of this kind, searched with one potential, a second search with twice the tries found a path more than 0.1 eV lower, or one with no barrier, in 16, where barriers averaged 0.9 eV. Three slower ones hadn't ended, and neither search can find a mechanism that wasn't among its routes.", "On our structures, mostly of non-metals, VASP's single points repeated 133 of r²SCAN+rVV10's barriers to 0.008 eV on average (1% of their mean size), and 159 reaction energies to 0.012 eV (1%). A finer k-mesh moved such values by under 0.01 eV on average (under 1%), and by 0.17 eV at most.", "Energies are electronic ones, extrapolated to no smearing, with no zero-point, thermal or entropy terms and no spin–orbit coupling. They hold for this slab and coverage, and the slab's size wasn't varied for this case."], "doubts": ["Some of these results are doubtful; see the notes after them."], "reacting_bonds": {"where_the_product's_search_began": "with the molecule's Mo brought to a Si atom bonded to three Si, and its Cl to a Si atom bonded to three Si, across the bond between those", "bonds_to_form": ["Mo73–Si50", "Cl75–Si53"], "bonds_to_break": ["Mo73–Cl75"], "bonds_free_to_break_or_stay": ["Si50–Si53"]}, "outcome": "No path for this step was found, so the barrier is unknown. One search ended thus: “The path has a hump, at which no saddle was found.” The product is the lowest that a separate search with the potential found, relaxed by DFT.", "values": [{"quantity": "barrier", "definition": "No path was found.", "eV": null}, {"quantity": "adsorption energy, with the surface already a radical", "definition": "The energy of the adsorbed complex less that of the reactants apart. In that state the surface already has unpaired spins, so the gas isn't merely adsorbed. Only places near the reacting sites were searched.", "eV": {"r²SCAN+rVV10": -4.56, "HSE06-D3(BJ)": -5.22, "rev-vdW-DF2": -3.51, "RPBE": -2.3}, "agreement": "The slab's 3 methods with dispersion agree on the sign, and span 1.71 eV, or 38% of r²SCAN+rVV10's value. RPBE, without dispersion, has the same sign as r²SCAN+rVV10.", "zero_point_term_to_add_eV": {"r²SCAN+rVV10": 0.04}}, {"quantity": "reaction energy, with further reactions", "definition": "The energy of the surface after the step less that of the reactants apart. It's negative where the step releases energy. It isn't that of the equation as written, since other bonds have changed too (in the surface after the step, Si49–Cl78 formed, and Mo73–Cl78 parted).", "eV": {"r²SCAN+rVV10": -4.71, "HSE06-D3(BJ)": -5.29, "rev-vdW-DF2": -3.75, "RPBE": -2.78}, "agreement": "The slab's 3 methods with dispersion agree on the sign, and span 1.54 eV, or 33% of r²SCAN+rVV10's value. RPBE, without dispersion, has the same sign as r²SCAN+rVV10.", "zero_point_term_to_add_eV": {"r²SCAN+rVV10": 0.04}}], "notes": ["HSE06-D3(BJ)'s values are less sure, since the program warned of the surface before the step (dispersion reference change)."], "states": {"about": "All of these are r²SCAN+rVV10's, unless a key names another method. An atom's number is its place in the cell, and a bonded neighbour is any atom within about 1.3 times the sum of the covalent radii, which at a saddle can be a mere contact. Energies count from the surface before the step, with any arriving gas far away. Bader's charges are left out where their basins were doubtful, and on a slab with covalent bonds between like atoms, where their signs can mislead. Löwdin's are on another scale, and are too positive by the electrons that their orbitals miss, as their mean shows. Atoms' moments are Hirshfeld's. A slab's gap and edges are those of the whole thin slab at its k-points, surface states and underside included, so they aren't the material's own. Those points omit Γ, so they can overstate even the slab's gap, and serve only to compare states. Where a molecule has no bound empty level, its LUMO is a state of its box. The dipole is the whole cell's, and is positive where its positive end is on top.", "in_order": [{"state": "the surface before the step", "is": "a minimum", "lengths_Å": {"Si50–Si53": 2.34}, "bonded_neighbours_Å": {"Si50": "Si53 2.34, Si42 2.38, Si41 2.38", "Si53": "Si45 2.33, Si44 2.33, Si50 2.34"}, "loewdin_charges_e": {"Si50": -0.12, "Si53": 0.24, "mean of all atoms": 0.04}, "gap_eV": {"r²SCAN+rVV10": 0.45, "HSE06-D3(BJ)": 0.81}, "band_edges_from_the_vacuum_eV": {"r²SCAN+rVV10": {"highest_filled": -5.35, "lowest_empty": -4.9}, "HSE06-D3(BJ)": {"highest_filled": -5.51, "lowest_empty": -4.7}}, "dipole_e_Å": -0.23}, {"state": "the arriving gas", "is": "a molecule of MoCl₅", "lengths_Å": {"Mo73–Cl75": 2.31}, "bonded_neighbours_Å": {"Mo73": "Cl78 2.22, Cl77 2.23, Cl74 2.24, Cl76 2.31, Cl75 2.31", "Cl75": "Mo73 2.31"}, "loewdin_charges_e": {"Mo73": 1.19, "Cl75": -0.26, "mean of all atoms": 0.04}, "moments_muB": {"molecule": 1.0, "Mo73": 0.79}, "homo_lumo_gap_eV": {"r²SCAN+rVV10": 0.49, "HSE06-D3(BJ)": 1.65}}, {"state": "the adsorbed complex", "is": "a minimum off the path, the lowest that was found with the gas whole, which may lie at another site", "energy_eV": -4.56, "lengths_Å": {"Mo73–Cl75": 2.48, "Cl76–Si54": 2.22, "Cl78–Si49": 2.22}, "bonded_neighbours_Å": {"Si49": "Cl78 2.22, Si48 2.34, Si41 2.35, Si52 2.39", "Si54": "Cl76 2.22, Si45 2.34, Si46 2.35, Si55 2.39", "Mo73": "Cl77 2.28, Cl74 2.47, Cl75 2.48, Cl76 2.50, Cl78 2.50", "Cl75": "Si56 2.25, Mo73 2.48", "Cl76": "Si54 2.22, Mo73 2.50", "Cl78": "Si49 2.22, Mo73 2.50"}, "loewdin_charges_e": {"Si49": 0.29, "Si54": 0.29, "Mo73": 0.98, "Cl75": -0.16, "Cl76": -0.15, "Cl78": -0.15, "mean of all atoms": 0.04}, "moments_muB": {"cell": 1.0, "Mo73": 2.47, "Si52": -0.57, "Si55": -0.57, "Cl77": 0.2}, "gap_eV": {"r²SCAN+rVV10": 0.56, "HSE06-D3(BJ)": 0.94}, "dipole_e_Å": -0.31, "other_bonds_since_the_reactants": "Si49–Cl78, Si53–Cl74, Si54–Cl76 and Si56–Cl75 formed"}, {"state": "the surface after the step", "is": "a minimum", "energy_eV": -4.71, "lengths_Å": {"Mo73–Si50": 2.48, "Cl75–Si53": 2.07, "Mo73–Cl75": 4.75, "Si50–Si53": 2.43}, "bonded_neighbours_Å": {"Si50": "Si41 2.36, Si42 2.36, Si53 2.43, Mo73 2.48", "Si53": "Cl75 2.07, Si44 2.36, Si45 2.36, Si50 2.43", "Mo73": "Cl74 2.27, Cl77 2.31, Cl76 2.69, Cl78 2.92, Si50 2.48", "Cl75": "Si53 2.07"}, "loewdin_charges_e": {"Si50": -0.03, "Si53": 0.39, "Mo73": 0.83, "Cl75": -0.2, "mean of all atoms": 0.04}, "moments_muB": {"cell": 3.0, "Mo73": 2.41, "Si52": 0.6, "Si54": -0.49, "Cl74": 0.16}, "gap_eV": {"r²SCAN+rVV10": 0.44, "HSE06-D3(BJ)": 0.74}, "band_edges_from_the_vacuum_eV": {"r²SCAN+rVV10": {"highest_filled": -5.84, "lowest_empty": -5.41}, "HSE06-D3(BJ)": {"highest_filled": -6.12, "lowest_empty": -5.37}}, "dipole_e_Å": -0.6, "other_bonds_since_the_reactants": "Si49–Cl78 and Si51–Cl76 formed, and Mo73–Cl78 parted"}]}, "structures": {"about": "Positions in Å of the reacting groups and the atoms that hold them, with the vacuum along +z. The slab is periodic in its plane, so two bonded atoms may be printed a cell apart. The minima and saddles are r²SCAN+rVV10's.", "the surface before the step": "Si41 4.23 6.79 13.76; Si42 6.79 9.36 13.76; Si44 6.64 4.07 13.76; Si45 9.51 6.95 13.76; Si49 3.42 4.73 14.49; Si50 5.88 7.70 15.21; Si51 2.02 11.57 14.50; Si53 7.45 6.13 14.49", "the surface after the step": "Si41 4.22 6.76 13.59; Si42 6.81 9.41 13.68; Si44 6.71 4.16 13.73; Si45 9.42 6.84 13.70; Si49 3.24 5.06 14.85; Si50 5.88 7.67 14.99; Si51 2.17 11.39 14.88; Si53 7.62 5.97 14.95; Mo73 4.67 8.42 17.02; Cl74 5.65 7.00 18.50; Cl75 8.29 5.34 16.80; Cl76 2.81 10.34 16.71; Cl77 6.14 10.19 17.23; Cl78 2.86 6.14 16.68"}, "notes_on_the_results": {"doubts": ["In the adsorbed complex the surface's own atoms have moments of 1.9 μB in all, where they had almost none. So an electron has already passed, or a bond has opened, and any value that counts from that state isn't from the unreacted gas.", "By the surface after the step, Si49–Cl78 formed, and Mo73–Cl78 parted too. The equation doesn't show that, and the energies include it.", "One of the potential's lowest adsorbed complexes reacted as DFT relaxed it, by this step or another, so there may be a way with no barrier, or a deeper well before the saddle.", "The program warned of the electronic state or energy of the surface after the step (changed spin)."]}, "run_times": ["search for the step's paths with the learned potential PET-MAD and D3(BJ), 2 runs (78 atoms): 4,395 to 6,215 s each on 16 vCPUs (AMD EPYC).", "first guesses at the step's saddles with the learned potential PET-MAD and D3(BJ), 2 runs (78 atoms): 225 to 300 s each on 16 vCPUs (AMD EPYC).", "searches for saddles and their ends with a learned potential, and not DFT, 6 runs (78 atoms): 15 to 360 s each on one shared H100.", "turning groups about their bonds, with no energies, 2 runs: 2 s each on 4 vCPUs (AMD EPYC, Intel Xeon).", "relaxations with a learned potential, and not DFT, 3 runs (78 atoms): 37 to 42 s each on one shared H100.", "checks of the proposed structures with the learned potential PET-MAD and D3(BJ), 3 runs (78 atoms): 50 to 1,716 s each on 8 vCPUs (AMD EPYC).", "r²SCAN+rVV10 relaxation in our DFT code, with the learned potential PET-MAD choosing the steps, 6 runs (72 to 78 atoms): 38 to 1,173 s each on 16 vCPUs (AMD EPYC, Intel Xeon).", "r²SCAN+rVV10 single point in our DFT code, with a search for lower electronic states, 6 runs (72 to 78 atoms): 53 to 381 s each on 16 vCPUs (AMD EPYC, Intel Xeon).", "r²SCAN+rVV10 relaxation of a molecule in our DFT code, with the learned potential PET-MAD choosing the steps (6 atoms): 71 s on 8 vCPUs (AMD EPYC).", "r²SCAN+rVV10 single point of a molecule in our DFT code, with a search for lower electronic states (6 atoms): 48 s on 8 vCPUs (AMD EPYC).", "r²SCAN+rVV10 search for saddles and their ends in our DFT code, with the learned potential PET-MAD choosing the steps, 2 runs (78 atoms): 7,306 to 11,949 s each on 16 vCPUs (AMD EPYC, Intel Xeon Platinum 8375C).", "search for the lowest product with the learned potential PET-MAD and D3(BJ) (78 atoms): 451 s on 16 vCPUs (AMD EPYC).", "rev-vdW-DF2 single point of a molecule in our DFT code, with a search for lower electronic states (6 atoms): 30 s on 8 vCPUs (AMD EPYC).", "RPBE single point of a molecule in our DFT code, with a search for lower electronic states (6 atoms): 20 s on 8 vCPUs (AMD EPYC).", "HSE06-D3(BJ) single point of a molecule in our DFT code, with a search for lower electronic states (6 atoms): 13 s on one H200.", "rev-vdW-DF2 single point in our DFT code, with a search for lower electronic states, 3 runs (72 to 78 atoms): 59 to 273 s each on 16 vCPUs (AMD EPYC, Intel Xeon Platinum 8375C).", "RPBE single point in our DFT code, with a search for lower electronic states, 3 runs (72 to 78 atoms): 63 to 178 s each on 16 vCPUs (AMD EPYC, Intel Xeon).", "HSE06-D3(BJ) single point in our DFT code, with a search for lower electronic states, 2 runs (72 to 78 atoms): 13 to 22 s each on one H200.", "r²SCAN+rVV10 force constants by finite differences in our DFT code, 3 runs (72 to 78 atoms): 302 to 2,348 s each on 16 vCPUs (AMD EPYC, AMD EPYC 9755).", "r²SCAN+rVV10 force constants by finite differences in our DFT code (6 atoms): 450 s on 8 vCPUs (Intel Xeon).", "HSE06-D3(BJ) single point in our DFT code, with a search for lower electronic states (78 atoms): 505 s on 16 vCPUs (Intel Xeon)."]}